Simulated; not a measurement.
{"formula": "TaW3", "space_group": "Immm", "property": "core-level binding energy in X-ray photoemission", "of": {"line": "Ta 4f7/2"}, "method": {"name": "HSE06 without the valence electrons' spin–orbit coupling, with a core electron lifted to the Fermi level on one atom in a supercell of 36 atoms, and the valence electrons relaxed (ΔSCF)", "program": "dft", "known_error": "In our tests without moments, this calculation in HSE06 put 15 measured lines of elements past Ti too low by 0.4 to 2.8 eV, so only differences between one element's crystals should be set against measurements."}, "notes": ["By the DFT code's own estimate, its PAW data for the atom with the hole could move these energies by up to 0.25 eV.", "The energies are the calculation's own, with no measured line to set their scale. In the supercell, the DFT code's search for a lower state of the electrons was off. Satellites, vibrations and surfaces are left out."], "structure": {"cell": {"a": 3.196, "b": 4.516, "c": 9.052}, "sites": [["Ta", "2a", 0, 0, 0], ["W", "2c", 0.5, 0.5, 0], ["W", "4j", 0.5, 0, 0.2535]], "relaxed_in": "r²SCAN", "starting_structure": "a calculated one from the Open Quantum Materials Database"}, "values": {"binding_energy_from_the_fermi_level_eV": 21.75, "counted_from": "the Fermi level"}, "ground_state": {"method": "r²SCAN", "program": "dft", "energy_above_hull_meV_per_atom": 5, "magnetic_order": "none"}, "notes_on_the_results": {"notes": ["The same calculation in plain r²SCAN gives 22.50 eV. Part of that difference is the core's own, and alike in all of the element's crystals."]}, "run_times": {"this_property": ["HSE06 single point (4 atoms, 432 k-points): 14 s on 16 vCPUs (AMD EPYC).", "HSE06 ΔSCF core-level binding energy from a ground state and a spin-polarised core-hole run (36 atoms, 48 k-points): 17 min on 32 vCPUs (AMD EPYC).", "r²SCAN single point (4 atoms, 432 k-points): 14 s on 4 vCPUs (AMD EPYC).", "r²SCAN ΔSCF core-level binding energy from a ground state and a spin-polarised core-hole run (36 atoms, 48 k-points): 56 s on 16 vCPUs (AMD EPYC).", "Together these used 9.6 vCPU-hours."]}}